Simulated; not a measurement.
{"formula": "HfZrV4", "space_group": "F222", "property": "magnetic ground state among collinear orders", "method": {"name": "r²SCAN", "program": "dft", "known_error": "On metals of V to Ni other than oxides and halides in our tests, it told rightly whether a magnet has a net moment or is an antiferromagnet in 82 of 96, made strong magnets' net moments 14% too large on average, and gave moments to 13 of 22 that have no magnetic order. Its competing phases and elements may have used any of our builds. Put on one zero, their energies agreed within 0.13 meV per atom in nine of ten, but about one magnetic run in fifty ended in another state."}, "notes": ["The moments are spins alone, and a site's is that within a sphere whose radius is about 0.4 of its atom's shortest bond.", "The values with spin–orbit coupling rest on a further run, with no atom moved and the spins started along c. All the others leave it out.", "Plain r²SCAN's moments in the antiferromagnetic metals that we tested were about right where the measured ones are large, but 1 to 2 μB too high where those are about 2 μB or less. Plain r²SCAN also gives moments, small or large, to many metals that have no magnetic order."], "caution": "Some of these results are doubtful; see the notes after them.", "values": {"magnetic_order": "antiferromagnetic", "kind_of_order_is_decided_in_this_method": true, "net_moment_μB_per_formula_unit": 0.0, "site_moments_μB": {"V": [1.17, -1.17]}, "with_spin_orbit": {"sizes_of_spin_moments_μB": {"V": 1.17}}, "without_it_on_the_same_k_points": {"sizes_of_spin_moments_μB": {"V": 1.17}}, "list_of_orders": [{"order": "spins opposed in 2/3 of the V–V pairs at 2.62 Å and 2/3 at 4.54 Å", "energy_meV_per_magnetic_atom": -10.8}, {"order": "spins opposed in half of the V–V pairs at 2.62 Å and half at 4.54 Å", "energy_meV_per_magnetic_atom": -10.5}, {"order": "spins opposed in 1/4 of the V–V pairs at 2.62 Å and half at 4.54 Å (0.9 to 1.2 μB on V)", "energy_meV_per_magnetic_atom": -1.0}, {"order": "parallel spins (0.9 μB on V)", "energy_meV_per_magnetic_atom": 0}, {"order": "the ground state's order (spins opposed in 2/3 of the V–V pairs at 2.62 Å and 1/3 at 4.54 Å)", "energy_meV_per_magnetic_atom": 19.1}]}, "structure": {"cell": {"a": 6.838, "b": 7.723, "c": 7.737}, "sites": [["Hf", "4a", 0, 0, 0], ["Zr", "4c", 0.25, 0.25, 0.25], ["V", "16k", 0.125, 0.128, 0.6223]], "relaxed_in": "r²SCAN", "starting_structure": "a calculated one from the Materials Project"}, "ground_state": {"method": "r²SCAN", "program": "dft", "energy_above_hull_meV_per_atom": 49}, "notes_on_the_results": {"notes": ["By their coarse meshes of k-points, the list's energies can be several meV off.", "The crystal's structure is within 0.1 Å of space group I-4m2.", "The crystal's relaxation began in space group F-43m with 6 atoms in the primitive cell, and didn't keep that symmetry.", "Spins are parallel out to 2.55 Å, and opposed in all of the V–V pairs at 2.61 Å and in all at 2.73 Å.", "This is the lowest state found from nine collinear starts. The list's distances and energies, per V, are from rougher runs with fewer k-points, on the structure relaxed from parallel spins. With the two compared states relaxed and with the full k-points, this state lies 28 meV per V below parallel spins. The order that is lowest in the list ends 1.7 meV per V above this one. The list leaves out further states, from +6.9 up.", "This order ends lower than in the list, after a relaxation that strains the crystal by up to 8.1%."]}}